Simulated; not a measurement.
{"formula": "Sc2TiRu2", "space_group": "Cmmm", "property": "Mössbauer parameters", "of": {"nucleus": "99Ru"}, "method": {"name": "r²SCAN", "program": "dft", "known_error": "In our tests its isomer shifts missed 11 measured ones by 0.06 mm/s on average, of a range of 1.9."}, "notes": ["The parameters are for atoms at rest. Velocities are for the γ ray of 89.4 keV. The coupling is eQVzz, for the excited level's tabulated quadrupole moment Q of +231 mb (Stone, IAEA, INDC(NDS)-0833, 2021).", "The isomer shift is against Ru metal, from the density at the nucleus by a straight line that is fitted to the measured shifts of 11 sites. Four of those are complex ions, which we calculated in salts of our own choice. We haven't compared this nucleus's calculated couplings with measured ones."], "structure": {"cell": {"a": 3.11, "b": 19.068, "c": 3.089}, "sites": [["Sc", "4i", 0, 0.1645, 0], ["Ti", "2a", 0, 0, 0], ["Ru", "4j", 0, 0.4204, 0.5]], "relaxed_in": "r²SCAN", "starting_structure": "a calculated one from the Alexandria database"}, "values": {"sites": {"Ru": {"isomer_shift_mm_per_s": 0.06, "quadrupole_coupling_mm_per_s": 0.29, "Vzz_1e21_V_per_m2": 3.76, "asymmetry": 0.35, "Vzz_axis": "along b"}}}, "ground_state": {"method": "r²SCAN", "program": "dft", "energy_above_hull_meV_per_atom": 88, "magnetic_order": "none"}, "notes_on_the_results": {"notes": ["By Löwdin's projections, Ru's d orbitals hold 7.50 electrons, and dxy + dx²−y² − (dxz + dyz)/2 − dz² is −0.08, with z along the axis of Vzz. These counts move charge from anions to cations, so they compare only between sites with like neighbours, and to about 0.03 electron. A positive imbalance makes Vzz more positive, but uneven p orbitals, which aren't counted, often outweigh it."]}, "run_times": {"this_property": ["r²SCAN single point with electric field gradients (5 atoms, 4,104 k-points): 12 s on 16 vCPUs (Intel Xeon).", "r²SCAN single point with electric field gradients (5 atoms, 2,080 k-points): 46 s on 4 vCPUs (Intel Xeon).", "r²SCAN single point (5 atoms, 960 k-points): 28 s on 4 vCPUs (Intel Xeon).", "Together these used 8.1 vCPU-minutes."]}}